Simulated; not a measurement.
{"formula": "GdB3O6", "space_group": "C2/c", "property": "Mössbauer parameters", "of": {"nucleus": "155Gd"}, "method": {"name": "r²SCAN", "program": "dft", "known_error": "In our tests its isomer shifts missed 17 measured ones by 0.02 mm/s on average, of a range of 0.7."}, "notes": ["The parameters are for atoms at rest. Velocities are for the γ ray of 86.5 keV. The coupling is eQVzz, for the ground level's tabulated quadrupole moment Q of +1270 mb (Stone, IAEA, INDC(NDS)-0833, 2021).", "The isomer shift is against a source in SmPd₃, from the density at the nucleus by a straight line that is fitted to the measured shifts of 17 sites. Thirteen of those sites are in closely related silicides, and none is in an oxide. In our tests on three metals, Vzz was 0.4 to 1.6 times the measured one.", "Spin–orbit coupling is left out, which can move the gradients at and beside Gd. In our tests it moved some heavy elements' by next to nothing, and Bi's in Bi₂Se₃ by over half.", "The gradients are those of the magnetic state, whose order, uneven filling of the orbitals or slight distortion can give a site a gradient or an asymmetry that the structure's symmetry forbids.", "The remaining notes are on the crystal's structure and ground state.", "The gap in r²SCAN is typically 20 to 30% too narrow, by our tests.", "r²SCAN can choose the wrong magnetic order, or give one to a crystal that really has none."], "caution": "The crystal's structure or ground state is in some doubt; see the notes after the results.", "values": {"sites": {"Gd": {"isomer_shift_mm_per_s": 0.62, "quadrupole_coupling_mm_per_s": -5.45, "Vzz_1e21_V_per_m2": -12.4, "asymmetry": 0.24, "Vzz_axis": "at 45° to its shortest bond (to O)"}}}, "structure": {"cell": {"a": 9.686, "b": 8.031, "c": 6.251, "beta": 126.31}, "sites": [["Gd", "4e", 0, 0.2021, 0.25], ["B", "4e", 0, 0.7794, 0.25], ["B", "8f", 0.2255, 0.4354, 0.0879], ["O", "8f", 0.1014, 0.3136, -0.0048], ["O", "8f", 0.1048, 0.1106, 0.7079], ["O", "8f", 0.2009, 0.408, 0.5046]], "relaxed_in": "r²SCAN", "starting_structure": "a measured one from the Crystallography Open Database"}, "ground_state": {"method": "r²SCAN", "program": "dft", "energy_above_hull_meV_per_atom": 2, "magnetic_order": "ferromagnetic", "kind_of_order_is_decided_in_this_method": false}, "notes_on_the_results": {"notes": ["No hyperfine field is given, since in our tests at Eu and Gd its contact part was 3 to 8 times the whole measured field.", "The remaining notes are on the crystal's structure and ground state.", "The magnetic order is undecided, since the lowest states are too close to rank with confidence.", "The gap depends on the order: in r²SCAN and on the same k-points, another state, with opposed spins and no net moment, has a gap that is 0.08 eV wider."]}, "run_times": {"this_property": ["r²SCAN single point with electric field gradients (20 atoms, 6×6×6 k-mesh, spin-polarised): 36 s on 16 vCPUs (AMD EPYC)."]}}